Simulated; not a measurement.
{"formula": "PdPtAu6", "space_group": "P4/mmm", "property": "plasma frequency and Fermi velocity", "method": {"name": "r²SCAN", "program": "The DFT code and BoltzTraP2 26.3.1", "known_error": "In our tests on 28 metals, its plasma frequencies missed the measured ones by 13% in the median and were mostly too high, most of all in the magnets Fe and FeSn, at 1.7 and 2.6 times the measured."}, "notes": ["BoltzTraP2 interpolated the bands from 369 irreducible k-points. The sums over the Fermi surface are at 300 K, without spin–orbit coupling. The plasma frequency is Drude's, unscreened. All electrons are taken to have one mean free path λ, which isn't calculated. Correlations that make electrons heavier are left out."], "structure": {"cell": {"a": 4.073, "c": 8.131}, "sites": [["Pd", "1a", 0, 0, 0], ["Pt", "1b", 0, 0, 0.5], ["Au", "1c", 0.5, 0.5, 0], ["Au", "1d", 0.5, 0.5, 0.5], ["Au", "4i", 0, 0.5, 0.2493]], "relaxed_in": "r²SCAN", "starting_structure": "a calculated one from the Alexandria database"}, "values": {"plasma_frequency_eV": 6.85, "rms_fermi_velocity_1e5_m_per_s": 9.48, "resistivity_times_mean_free_path_1e-16_ohm_m2": 10.5, "lowest_plasma_frequency_eV": 6.77, "highest_plasma_frequency_eV": 7.0, "resistivity_times_mean_free_path_along_best_axis_1e-16_ohm_m2": 9.81, "resistivity_times_mean_free_path_along_worst_axis_1e-16_ohm_m2": 10.9}, "ground_state": {"method": "r²SCAN", "program": "dft", "energy_above_hull_meV_per_atom": 23, "magnetic_order": "none"}, "notes_on_the_results": {"notes": ["The plasma frequency is 6.77 eV in the ab plane and 7.00 along c, with a root mean square of 6.85. On their own k-mesh, these sums have 0.34 states per eV and atom at the Fermi level.", "The resistivity times λ is 10.9 × 10⁻¹⁶ Ω m² in the ab plane and 9.81 along c, with a harmonic mean of 10.5."]}, "run_times": {"this_property": ["r²SCAN single point with band energies, 2 runs (8 atoms, 384 k-points): 13 s (bands at 65 k-points) and 20 s (bands at 160 k-points) on 4 vCPUs (AMD EPYC).", "r²SCAN single point with band energies, 3 runs (8 atoms, 384 k-points): from 12 s (bands at 369 k-points) to 16 s (bands at 320 k-points) on 16 vCPUs (AMD EPYC), summing to 43 s.", "BoltzTraP2, band interpolation and Boltzmann transport, 3 runs (8 atoms, 7 bands): from 15 s (65 irreducible k-points) to 18 s (369 irreducible k-points) on 4 vCPUs (Intel Xeon), summing to 49 s.", "Together these used 17 vCPU-minutes."]}}